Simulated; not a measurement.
{"formula": "Ca5Zn4Sn", "space_group": "P4/mmm", "property": "Bader charges", "method": {"name": "r²SCAN, with Bader's analysis of the density", "program": "our DFT code", "known_error": "In our tests on over 100 crystals, our DFT code's and VASP's mean charges of an element differed by 0.01 e in the median, and by about 0.3 e at most, in perchlorates, where our DFT code's match a calculation with all the electrons."}, "notes": ["A Bader charge is not an oxidation state: in a salt it's usually smaller, and in an alloy it also counts how the atoms share the space.", "Our own script averages the atoms' charges, and gives any maximum of the density on a bond between two like atoms of a non-metal or metalloid to those atoms.", "Electrons between the atoms, as in an electride, count as an atom's unless the density has a maximum there.", "The values leave out spin–orbit coupling."], "structure": {"cell": {"a": 3.667, "c": 18.682}, "sites": [["Ca", "1a", 0, 0, 0], ["Ca", "2g", 0, 0, 0.1951], ["Ca", "2g", 0, 0, 0.3893], ["Zn", "2h", 0.5, 0.5, 0.0969], ["Zn", "2h", 0.5, 0.5, 0.2894], ["Sn", "1d", 0.5, 0.5, 0.5]], "relaxed_in": "r²SCAN", "starting_structure": "a calculated one from the Alexandria database"}, "values": {"mean_charges_e": {"Ca": 1.3, "Zn": -1.28, "Sn": -1.38}, "mean_basin_volumes_Å3": {"Ca": 15.4, "Zn": 33.2, "Sn": 41.3}}, "ground_state": {"method": "r²SCAN", "program": "our DFT code", "energy_above_hull_meV_per_atom": 100, "magnetic_order": "none"}, "run_times": {"this_property": ["Our DFT code, r²SCAN single point with Bader charges (10 atoms, 392 k-points): 26 s on 4 vCPUs (Intel Xeon)."]}}